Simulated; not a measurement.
{"formula": "Ca2Pd3AuAs4", "space_group": "P-4m2", "property": "orbital make-up of the electronic states", "method": {"name": "r²SCAN, with Löwdin's projections of the states", "program": "our DFT code", "known_error": "In our tests on 61 crystals, our DFT code and VASP agreed within 0.05 eV on a centre and 1 point on a share nine times in ten, but another choice of orbitals often changes a share by 10 to 60% of itself, and typically moves a centre by 0.1 eV, or by 0.3 for an early metal's d and 0.7 for a metal's p."}, "notes": ["Our DFT code projects the states on free atoms' orbitals, made orthogonal by Löwdin's method, and our own script averages over energy, so counts and shares are approximate.", "A shell's centre is the mean energy of the middle 80% of its filled states, over all its element's atoms, and its marks are the means around their 10% and 90% points. Its count includes its share of the bonds, so a formally empty shell has one too.", "Energies are from the Fermi level, and states are counted down to −12 eV, or −17 for As 4s and As 4p. A shell may have gaps between its marks, so its centre is a mean and needn't be a level. Weight in a distant band can pull a mark far out, and the centre too.", "Densities of states are of both spins, and are converged to about 5%, except beside narrow peaks and in dips. Those at the Fermi level are averaged over about 0.1 eV, so beside a steep edge they take in its tail.", "The rest of the states lies in shells that aren't named, such as most elements' outer s, or in no orbital, as between the atoms. Most metals' empty p shells aren't projected on, so their neighbours' counts and shares take in part of that weight.", "The empty d shell of Ca is projected on for the shares, and not for the counts.", "The d shell of Ca is wide enough to take in part of the neighbours' states, so its weight at the Fermi level can be too high.", "These states are calculated without spin–orbit coupling, which would split Au 5d."], "structure": {"cell": {"a": 4.369, "c": 10.258}, "sites": [["Ca", "2g", 0, 0.5, 0.2504], ["Pd", "1a", 0, 0, 0], ["Pd", "2g", 0, 0.5, 0.6217], ["Au", "1b", 0.5, 0.5, 0], ["As", "1c", 0.5, 0.5, 0.5], ["As", "1d", 0, 0, 0.5], ["As", "2g", 0, 0.5, 0.8585]], "relaxed_in": "r²SCAN", "starting_structure": "a calculated one from the Alexandria database"}, "values": {"filled_shells": {"Pd 4d": {"electrons_per_atom": 9.3, "centre_eV": -3.54, "lower_mark_eV": -5.5, "upper_mark_eV": -1.5}, "Au 5d": {"electrons_per_atom": 9.6, "centre_eV": -5.0, "lower_mark_eV": -6.1, "upper_mark_eV": -2.8}, "As 4s": {"electrons_per_atom": 1.7, "centre_eV": -11.34, "lower_mark_eV": -12.8, "upper_mark_eV": -4.1}, "As 4p": {"electrons_per_atom": 3.9, "centre_eV": -3.77, "lower_mark_eV": -6.3, "upper_mark_eV": -0.7}}, "states_at_the_fermi_level_per_eV_per_atom": 0.27, "mean_states_per_eV_per_atom_in_ranges_from_the_fermi_level": {"−1.5 to 0 eV": 0.53, "−0.3 to 0 eV": 0.32, "0 to 0.3 eV": 0.3, "0 to 1.5 eV": 0.31}, "shares_at_the_fermi_level_percent": {"As 4p": 46, "Pd 4d": 25, "Ca 3d": 10, "As 4s": 5, "Au 5d": 4, "the rest": 9}, "states_at_the_fermi_level_per_eV_per_atom_of_its_element": {"Ca 3d": 0.14, "Pd 4d": 0.23, "Au 5d": 0.12, "As 4s": 0.036, "As 4p": 0.32}}, "ground_state": {"method": "r²SCAN", "program": "our DFT code", "energy_above_hull_meV_per_atom": 77, "magnetic_order": "none"}, "notes_on_the_results": {"notes": ["Within 1.5 eV of the Fermi level the density of states, per eV and atom and averaged over about 0.1 eV, is highest (0.72) at −1.15 eV. Within 1.5 eV of the Fermi level it is lowest (0.17) at the upper end of that range."]}, "run_times": {"this_property": ["Our DFT code, r²SCAN single point with density of states, 2 runs (10 atoms, 256 k-points, 1,575-point k-mesh for the density of states): 29 to 34 s each on 16 vCPUs (AMD EPYC).", "Of these, the runs added for the analysis of the shells (methods run: r²SCAN) used 9.1 vCPU-minutes.", "Of these, the runs added for the analysis of the Fermi level (methods run: r²SCAN) used 7.7 vCPU-minutes.", "A calculation may also rest on runs that weren't added for it."]}}